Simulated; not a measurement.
{"formula": "Ca2RuO4", "space_group": "Pbca", "property": "electronic permittivity and Born charges", "method": {"name": "HSE06 perturbation theory, with the ions held, on the structure from r²SCAN, in its magnetic order and averaged over that order's domains", "program": "dft", "known_error": "In our tests of HSE06 on 15 magnetic insulators, beside four in which it gave no value or didn't finish, the electronic permittivity was typically 6% from the measured one, and no crystal's mean error was much over 10%, except in two compounds of Eu, whose values were 20 and 51% too high, but no tested crystal had a moment on a 4d or 5d metal."}, "notes": ["The indices and the reflectance, at normal incidence, hold well below the gap and above the vibrations, and the polarisability is by Clausius and Mossotti's relation. A single permittivity is a mean over directions, and the single index and the reflectance follow from the mean electronic permittivity. The principal indices are listed lowest first, and the birefringence is their spread.", "Tensors have x along a and y in the plane of a and b, and a Born tensor is that of the atom at its site's listed position, with a row for each direction of the field. An element's sites are numbered in the structure's order.", "The structure's stability wasn't tested in HSE06.", "The remaining notes are on the crystal's structure and ground state.", "r²SCAN can choose the wrong magnetic order, or give one to a crystal that really has none."], "caution": "Some of these results are doubtful; see the notes after them.", "values": {"electronic_permittivity": 4.93, "refractive_index": 2.22, "principal_refractive_indices": [2.141, 2.24, 2.28], "birefringence": 0.138, "reflectance_below_the_gap": 0.144, "electronic_polarisability_Å3_per_formula_unit": 12.1, "electronic_permittivity_tensor": [[5.02, 0, 0], [0, 5.2, 0], [0, 0, 4.59]], "born_charges_e": [{"site": "Ca", "mean": 2.46, "tensor": [[2.38, 0.03, -0.09], [0.11, 2.32, 0.02], [0.22, 0.2, 2.68]]}, {"site": "Ru", "mean": 4.6, "tensor": [[4.38, 0.83, 0], [-0.87, 4.68, -0.15], [-0.53, -0.27, 4.73]]}, {"site": "O1", "mean": -2.43, "tensor": [[-1.8, 0.01, 0.39], [0.1, -1.68, 0], [0.23, 0.02, -3.79]]}, {"site": "O2", "mean": -2.33, "tensor": [[-2.77, 1.61, -0.05], [1.56, -2.98, 0.07], [-0.05, 0.01, -1.25]]}]}, "structure": {"cell": {"a": 5.356, "b": 5.728, "c": 11.631}, "sites": [["Ca", "8c", -0.0004, 0.0675, 0.3532], ["Ru", "4a", 0, 0, 0], ["O", "8c", 0.0754, 0.0248, 0.8357], ["O", "8c", 0.1897, 0.1965, 0.5295]], "relaxed_in": "r²SCAN", "starting_structure": "a measured one from the Crystallography Open Database"}, "ground_state": {"method": "r²SCAN", "program": "dft", "energy_above_hull_meV_per_atom": 21, "magnetic_order": "antiferromagnetic"}, "notes_on_the_results": {"notes": ["Where the gap without exact exchange is narrow or closed, as it is here, HSE06's electronic permittivity can be far off.", "The remaining notes are on the crystal's structure and ground state.", "Without a U, the gap in r²SCAN of a compound with moments on an open d shell can be several times too narrow.", "The ground state leaves out spin–orbit coupling, which is strong on Ru, and can change or remove the moments, and with them the order and any gap."]}, "run_times": {"this_property": ["HSE06 single point (28 atoms, 24 k-points, spin-polarised): 10 min on 16 vCPUs (AMD EPYC).", "HSE06 DFPT permittivity and Born charges with their ground state (28 atoms, 24 k-points, spin-polarised): 74 min on 16 vCPUs (Intel Xeon).", "Together these used 23 vCPU-hours."]}}